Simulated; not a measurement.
{"formula": "BaSrAuBi", "space_group": "F-43m", "property": "second-order optical susceptibility", "method": {"name": "r²SCAN perturbation theory to third order, for the electrons at low frequency with the ions held, on the structure from r²SCAN+rVV10", "program": "The DFT code, with our own scripts for the figures over directions", "known_error": "In our tests on CdTe, ZnGeP₂, GaAs and ZnO, whose gaps in r²SCAN are under 1.5 eV, the largest entries were 1.2, 1.2, 1.35 and 3.2 times those measured with infrared light (ZnO's by Zu et al., arXiv:2304.14532), and a smaller entry was far rougher."}, "notes": ["The response has local fields but no excitons, and keeps r²SCAN's own gap, which is about 0.9 eV on its k-mesh, though a mesh can miss the band edges.", "d is half of χ⁽²⁾, in Voigt's notation with x, y and z along a, b and c. Symmetry, and Kleinman's at low frequency, gives the entries that aren't listed, and all change sign in the inverted crystal.", "A powder's d is Kurtz and Perry's root mean square over orientations, which ignores phase matching. The largest d is a size, without its sign.", "A direction in square brackets is a lattice vector's.", "If spin–orbit coupling, which this response leaves out, makes the real gap narrower than r²SCAN's is without it, the electrons' response is probably larger, and if it closes or inverts the gap these values don't hold.", "The tests that give the known error had no compound of Bi.", "The remaining notes are on the crystal's structure and ground state.", "Without spin–orbit coupling, the gap in r²SCAN+rVV10 of a compound of Pb, Bi or Po can be far wider than the real one, as it is in PbTe and Bi₂Te₃.", "With spin–orbit coupling a gap in r²SCAN+rVV10 is usually too narrow, so it needn't be nearer the real one than the gap without."], "structure": {"cell": {"a": 8.105}, "sites": [["Ba", "4a", 0, 0, 0], ["Sr", "4b", 0.5, 0.5, 0.5], ["Au", "4c", 0.25, 0.25, 0.25], ["Bi", "4d", 0.75, 0.75, 0.75]], "relaxed_in": "r²SCAN+rVV10", "starting_structure": "a calculated one from the Alexandria database"}, "values": {"powder_d_pm_per_V": 39.6, "largest_d_with_pump_and_harmonic_polarised_alike_pm_per_V": 54.1, "light_polarised_for_that_d": "along [111]", "d_pm_per_V": {"d14": -46.8}, "refractive_index": 4.355, "miller_ratio_pm_per_V": 0.007}, "ground_state": {"method": "r²SCAN+rVV10", "program": "dft", "energy_above_hull_meV_per_atom": 44, "magnetic_order": "none"}, "notes_on_the_results": {"notes": ["Miller's ratio is the powder's d over the cube of the mean linear susceptibility. The run bounds its own numerical error at 0.02 pm/V in an entry of d."]}, "run_times": {"this_property": ["r²SCAN DFPT Raman tensors and χ⁽²⁾ with their ground state (4 atoms, 4×4×4 k-mesh, 9×9×9 k-mesh for the density and further k-points of its own for the field's response): 5.1 min on 16 vCPUs (AMD EPYC)."]}}